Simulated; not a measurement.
{"formula": "FeSbTe", "space_group": "P2_1/c", "property": "surface energy and work function", "of": {"face": "(1 0 0)", "termination": "Te, with Fe at 0.60 Å beneath it as cut"}, "method": {"name": "r²SCAN on a slab", "program": "dft", "known_error": "In our r²SCAN tests on four faces of Fe and Ni, work functions were 0.25 to 1.0 eV too low, and Fe's mean surface energy matched measurement; other magnets' are untested."}, "notes": ["The slab was started in the crystal's magnetic order, and no other was tried at the face.", "The surface stress is rough: in our test on one face of a metal, it went from 0.8 to 1.9 N/m with the mesh and the thickness.", "The moments are sizes, for each element's outermost atoms, however deep those lie. Each is within a sphere whose radius is about 0.4 of its atom's shortest bond, so a change in that bond at the face changes the value by that alone.", "The cut breaks 9.5 Fe–Te (2.60 Å) bonds per nm², for the two new faces together.", "The slab is bare and stoichiometric. A learned potential (PET-OMat) chose its cut and starting positions, from which r²SCAN relaxed it, with its middle held. A reconstruction may have been missed, and no other thickness was tried.", "The values leave out spin–orbit coupling.", "The remaining notes are on the crystal's structure and ground state.", "A non-collinear magnetic order, of which none was calculated, may be lower.", "r²SCAN can give a metal moments that are too large, or that the real one lacks, and can choose the wrong order."], "structure": {"cell": {"a": 6.573, "b": 6.41, "c": 6.565, "beta": 112.06}, "sites": [["Fe", "4e", 0.2474, 0.0008, 0.2469], ["Sb", "4e", 0.3581, 0.1459, 0.6417], ["Te", "4e", 0.1496, 0.6373, 0.3484]], "relaxed_in": "r²SCAN", "starting_structure": "a calculated one from the Materials Project", "slab": {"atoms": 24, "thickness_A": 12.2, "surface_cell": {"a": 6.41, "b": 6.56, "gamma": 90.0}}}, "values": {"surface_energy_J_per_m2": 0.46, "work_function_eV": 4.68, "tensile_surface_stress_averaged_over_directions_N_per_m": 0.0, "outer_atoms_move_out_from_slab_middle_A": {"Te": 0.12}, "moment_within_spheres_of_topmost_atoms_μB": {"Fe": 2.33}, "their_moment_within_spheres_in_the_crystal_μB": {"Fe": 1.51}}, "ground_state": {"method": "r²SCAN", "program": "dft", "energy_above_hull_meV_per_atom": 82, "magnetic_order": "antiferromagnetic"}, "run_times": {"this_property": ["The learned potential PET-OMat, first guess at the structure, which DFT may not use (12 atoms): 8 s on 4 vCPUs (AMD EPYC).", "The learned potential PET-OMat, screening and relaxations of candidate slabs, 3 runs (at most 96 atoms): from 51 s (1 face) to 4.6 min (14 faces) on 16 vCPUs, summing to 6.7 min.", "r²SCAN relaxation in a fixed cell, 3 runs (24 atoms, 36 k-points, spin-polarised, cell with vacuum): from 1.8 min (5 steps) to 3.9 min (8 steps) on 16 vCPUs (AMD EPYC), summing to 8.0 min.", "r²SCAN single point, 6 runs (spin-polarised): from 1.7 min to 4.7 min (both of those: 24 atoms, 81 k-points, cell with vacuum) on 16 vCPUs, summing to 14 min.", "Together these used 7.8 vCPU-hours.", "These runs were for 3 cuts of its faces together."]}}